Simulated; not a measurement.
{"material": "amorphous Ge₀.₅Hf₀.₅O₁.₄₅N₀.₃₆ on GaN", "family": "amorphous insulators on GaN and silicon carbide", "design": {"channel": "GaN", "host": "Hf", "guest": "Ge", "share": 0.5, "nitrogen": 0.2}, "what": "band alignment of amorphous Ge₀.₅Hf₀.₅O₁.₄₅N₀.₃₆ on GaN(0001)", "method": "The line-up is the mean of 10 stacks in r²SCAN, and the insulator's edges are the median of 6 vibrating cells in dielectric-dependent PBE0. All were quenched with the learned potential PET-MAD. The channel's edges are HSE06's, with spin–orbit coupling. The code is our DFT code, but for the channel's lattice and spin–orbit shift and the permittivity, which are VASP's. The interfaces are abrupt, with no interlayer. A stack has a gap if r²SCAN gives it over 0.3 eV at its one k-point. The others are averaged in, and the barriers are unsound if they are the majority. The optical permittivity is from r²SCAN in VASP.", "check_against_measurements": {"summary": "Barriers for holes were compared with 18 photoemission values from three groups, mostly of simple oxides on GaN. A change of insulator within one group's values was 0.63 eV off, against 1.03 eV for predicting no change, but among the metal oxides alone it was hardly better than predicting no change. Barriers for electrons failed the same check (1.6 eV off, no better than no change), and oxynitrides, the interface's own dipole and the other properties are unchecked.", "properties": {"barrier for holes": {"bar": "missed, with an error in a change of 0.63 eV, where 0.5 was allowed and predicting no change gives 1.03", "least_change_taken_as_resolved": "0.65 eV"}}, "failed": {"barrier for electrons": "an error in a change of 1.63 eV, against a bar of 0.50 and 1.60 for predicting no change"}}, "known_limit": "Against 12 measured cases on GaN and SiC, ten of this method's conduction edges were within about 0.8 eV, as often high as low. MgO's was about 3 eV too low, and that of an oxide of Al and Ti 1.5 eV too high. So a change in the barrier for electrons between insulators was no better than predicting none.", "caveats": ["By our own rule, a cell is partly crystallised if its cations' strongest Bragg peak is over half a perfect crystal's. Glassy ones have 0.15 to 0.4 of it, and some lie between.", "The hybrid's gaps of these glasses can miss those of real films by about 2 eV either way. Silica's is 9.9 eV against a measured 8.9 (Afanas'ev and Stesmans, 2000), and MgO's barriers on GaN are 2.3 eV for holes and 0.1 for electrons, against a measured 1.2 and 2.8 (Supardan and colleagues, 2019)."], "against_photoemission": "This very pair wasn't compared. In the check's HfO₂ on GaN, the barrier for holes is 0.31 eV above the median of 2 series of measurements (whose values span 1.3 eV). Nitrogen moves the valence edge, and this design may miss by another amount.", "percent_of_stacks_with_a_gap": 100.0, "channel_gap_ev": 3.154, "values": {"electron_barrier_ev": 1.404, "hole_barrier_ev": 0.482, "insulator_gap_ev": 5.04, "density_g_cm3": 6.489, "optical_permittivity": 3.763}, "standard_errors_of_sampling": {"electron_barrier_ev": 0.154, "hole_barrier_ev": 0.113, "insulator_gap_ev": 0.149, "density_g_cm3": 0.073, "optical_permittivity": 0.031}, "partly_crystallised_but_counted_with_the_rest": {"stacks": "0 of 10", "cells_of_the_glass": "0 of 6"}, "definitions": "The barrier for holes is the channel's valence edge less the insulator's, and that for electrons is the insulator's conduction edge less the channel's. By our own rule, the glass's valence edge passes over one filled level for every 20 anions, which in oxides usually puts it 0.2 to 0.7 eV under the highest, and with nitrogen can put it further. Its conduction edge passes over up to as many empty levels that are spread over fewer than ten atoms.", "run_times": ["r²SCAN and HSE06 on the channel's crystal in our DFT code (4 atoms): 11 s on 16 vCPUs (Intel Xeon).", "melt, quench and vibrations of the glass with PET-MAD, 6 runs (107 atoms): 1,203 to 3,453 s each on 4 vCPUs (AMD EPYC, Intel Xeon).", "r²SCAN relaxation of the glass in our DFT code, 6 runs (107 atoms): 319 to 1,498 s each on 16 vCPUs (Intel Xeon).", "levels of the glass in our DFT code, once with HSE06 and twice with dielectric-dependent PBE0, 6 runs (107 atoms): 570 to 1,308 s each on 16 vCPUs (Intel Xeon).", "melt and quench of the insulator on the channel with PET-MAD, 10 runs (289 atoms): 1,263 to 2,540 s each on 16 vCPUs (AMD EPYC).", "r²SCAN relaxation of the stack in our DFT code, 10 runs (379 atoms): 479 to 1,422 s each on 16 vCPUs (Intel Xeon)."]}